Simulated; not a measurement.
{"formula": "FeSc2TiO6", "space_group": "P1", "property": "electric field gradients and quadrupole couplings", "method": {"name": "r²SCAN+U (U = 2.5 eV on Fe and 1.4 eV on Ti)", "program": "dft", "known_error": "In our tests on 74 crystals, none a known magnet or with a U, 83 quadrupole couplings lay typically 10% from the measured ones, but small ones can be far off, and in four salts with nearly degenerate d orbitals Fe's Mössbauer splittings were mostly 1.6 to 3 times too large."}, "notes": ["The gradients are for atoms at rest. Vzz is the tensor's principal value of largest size. A coupling is the size of eQVzz/h, for the isotope's tabulated quadrupole moment Q (Stone, IAEA, INDC(NDS)-0833, 2021). A site's number counts its element's sites in the structure's order.", "The gradients are those of the magnetic state, whose order, uneven filling of the orbitals or slight distortion can give a site a gradient or an asymmetry that the structure's symmetry forbids. Where it makes a site's atoms differ, the largest is given. An NQR line leaves out the hyperfine field of that order, which would split it.", "The remaining notes are on the crystal's structure and ground state.", "In our tests on oxides, the gap in r²SCAN with a U missed measured ones by 0.5 eV on average, and was about as often too wide as too narrow.", "r²SCAN+U can choose the wrong magnetic order, or give one to a crystal that really has none."], "caution": "Some of these results are doubtful; see the notes after them.", "structure": {"cell": {"a": 5.223, "b": 5.236, "c": 5.545, "alpha": 117.22, "beta": 90.99, "gamma": 119.59}, "sites": [["Fe", "1a", 0, 0, 0], ["Sc", "1a", 0.2163, 0.4323, 0.6403], ["Sc", "1a", 0.7182, 0.436, 0.14], ["Ti", "1a", 0.5098, 0.0167, 0.5169], ["O", "1a", 0.1431, 0.5616, 0.3366], ["O", "1a", 0.3226, 0.2151, 0.8153], ["O", "1a", 0.4086, 0.196, 0.3259], ["O", "1a", 0.6124, 0.9241, 0.8226], ["O", "1a", 0.7854, 0.9231, 0.3365], ["O", "1a", 0.8976, 0.4973, 0.8127]], "relaxed_in": "r²SCAN+U (U = 2.5 eV on Fe and 1.4 eV on Ti)", "starting_structure": "a calculated one from the Alexandria database"}, "values": {"sites": {"Fe": {"Vzz_1e21_V_per_m2": 16.3, "asymmetry": 0.14}, "Sc1": {"Vzz_1e21_V_per_m2": 2.8, "asymmetry": 0.12, "Vzz_axis": "at 66° to its shortest bond (to O)", "isotope": "45Sc", "quadrupole_coupling_size_MHz": 14.9, "highest_NQR_line_MHz": 3.18}, "Sc2": {"Vzz_1e21_V_per_m2": -1.25, "asymmetry": 0.47, "Vzz_axis": "towards a neighbouring O", "isotope": "45Sc", "quadrupole_coupling_size_MHz": 6.66, "highest_NQR_line_MHz": 1.4}, "Ti": {"Vzz_1e21_V_per_m2": 2.08, "asymmetry": 0.49, "isotope": "49Ti", "quadrupole_coupling_size_MHz": 12.4, "highest_NQR_line_MHz": 2.6}, "O1": {"Vzz_1e21_V_per_m2": 1.88, "asymmetry": 0.92, "isotope": "17O", "quadrupole_coupling_size_MHz": 1.16, "highest_NQR_line_MHz": 0.311}, "O2": {"Vzz_1e21_V_per_m2": 3.08, "asymmetry": 0.54, "isotope": "17O", "quadrupole_coupling_size_MHz": 1.91, "highest_NQR_line_MHz": 0.545}, "O3": {"Vzz_1e21_V_per_m2": 2.12, "asymmetry": 0.92, "isotope": "17O", "quadrupole_coupling_size_MHz": 1.31, "highest_NQR_line_MHz": 0.353}, "O4": {"Vzz_1e21_V_per_m2": 3.09, "asymmetry": 0.58, "isotope": "17O", "quadrupole_coupling_size_MHz": 1.91, "highest_NQR_line_MHz": 0.543}, "O5": {"Vzz_1e21_V_per_m2": 2.07, "asymmetry": 0.86, "isotope": "17O", "quadrupole_coupling_size_MHz": 1.28, "highest_NQR_line_MHz": 0.346}, "O6": {"Vzz_1e21_V_per_m2": 3.16, "asymmetry": 0.41, "isotope": "17O", "quadrupole_coupling_size_MHz": 1.96, "highest_NQR_line_MHz": 0.57}}}, "ground_state": {"method": "r²SCAN+U", "program": "dft", "energy_above_hull_meV_per_atom": 24, "magnetic_order": "antiferromagnetic"}, "notes_on_the_results": {"notes": ["Where the asymmetry is near 1, Vzz's sign and axis say little.", "The remaining notes are on the crystal's structure and ground state.", "The electrons with a U may settle in several states, and this is the lowest that a search found in this cell."]}, "run_times": {"this_property": ["r²SCAN+U single point with electric field gradients (20 atoms, 196 k-points, spin-polarised): 47 s on 16 vCPUs (AMD EPYC)."]}}